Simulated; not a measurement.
{"formula": "Sc4SbAs2Se", "space_group": "P2/m", "property": "orbital make-up of the electronic states", "method": {"name": "r²SCAN, with Löwdin's projections of the states", "program": "our DFT code", "known_error": "In our tests on 61 crystals, our DFT code and VASP agreed within 0.05 eV on a centre and 1 point on a share nine times in ten, but another choice of orbitals often changes a share by 10 to 60% of itself, and typically moves a centre by 0.1 eV, or by 0.3 for an early metal's d and 0.7 for a metal's p."}, "notes": ["Our DFT code projects the states on free atoms' orbitals, made orthogonal by Löwdin's method, and our own script averages over energy, so counts and shares are approximate.", "A shell's centre is the mean energy of the middle 80% of its filled states, over all its element's atoms, and its marks are the means around their 10% and 90% points. Its count includes its share of the bonds, so a formally empty shell has one too.", "Energies are from the Fermi level, and states are counted down to −17 eV. A shell may have gaps between its marks, so its centre is a mean and needn't be a level. Weight in a distant band can pull a mark far out, and the centre too.", "Densities of states are of both spins, and are converged to about 5%, except beside narrow peaks and in dips. Those at the Fermi level are averaged over about 0.1 eV, so beside a steep edge they take in its tail.", "The rest of the states lies in shells that aren't named, such as most elements' outer s, or in no orbital, as between the atoms. Most metals' empty p shells aren't projected on, so their neighbours' counts and shares take in part of that weight.", "The d shell of Sc is wide enough to take in part of the neighbours' states, so its weight in the filled states and at the Fermi level can be too high.", "These states are calculated without spin–orbit coupling, which would split Sb 5p and Se 4p."], "structure": {"cell": {"a": 6.829, "b": 3.932, "c": 6.855, "beta": 109.33}, "sites": [["Sc", "2m", 0.2477, 0, 0.7341], ["Sc", "2n", 0.2599, 0.5, 0.2677], ["Sb", "1a", 0, 0, 0], ["As", "1f", 0, 0.5, 0.5], ["As", "1g", 0.5, 0, 0.5], ["Se", "1e", 0.5, 0.5, 0]], "relaxed_in": "r²SCAN", "starting_structure": "a calculated one from the Alexandria database"}, "values": {"filled_shells": {"Sc 3d": {"electrons_per_atom": 1.8, "centre_eV": -3.01, "lower_mark_eV": null, "upper_mark_eV": -0.8}, "Sb 5s": {"electrons_per_atom": 1.6, "centre_eV": -9.86, "lower_mark_eV": -10.2, "upper_mark_eV": -8.4}, "Sb 5p": {"electrons_per_atom": 4.0, "centre_eV": -2.87, "lower_mark_eV": -5.0, "upper_mark_eV": -1.5}, "As 4s": {"electrons_per_atom": 1.6, "centre_eV": -11.45, "lower_mark_eV": -11.9, "upper_mark_eV": -10.4}, "As 4p": {"electrons_per_atom": 4.1, "centre_eV": -3.33, "lower_mark_eV": -4.9, "upper_mark_eV": -2.1}, "Se 4p": {"electrons_per_atom": 4.8, "centre_eV": -4.55, "lower_mark_eV": -5.6, "upper_mark_eV": -2.9}}, "states_at_the_fermi_level_per_eV_per_atom": 0.27, "mean_states_per_eV_per_atom_in_ranges_from_the_fermi_level": {"−1.5 to 0 eV": 0.16, "−0.3 to 0 eV": 0.23, "0 to 0.3 eV": 0.39, "0 to 1.5 eV": 0.78}, "shares_at_the_fermi_level_percent": {"Sc 3d": 84, "As 4p": 5, "Sb 5p": 4, "Se 4p": 2, "the rest": 5}, "states_at_the_fermi_level_per_eV_per_atom_of_its_element": {"Sc 3d": 0.46, "Sb 5s": 0.001, "Sb 5p": 0.081, "As 4s": 0.002, "As 4p": 0.05, "Se 4p": 0.049}}, "ground_state": {"method": "r²SCAN", "program": "our DFT code", "energy_above_hull_meV_per_atom": 22, "magnetic_order": "none"}, "notes_on_the_results": {"notes": ["Part of Sc 3d lies far down, among the s bands, which pull its lower mark down to −7.6 eV, so that isn't given as a value.", "Within 1.5 eV of the Fermi level the density of states, per eV and atom and averaged over about 0.1 eV, is highest (1.65) at the upper end of that range. Within 1.5 eV of the Fermi level it is lowest (0.083) at −0.75 eV."]}, "run_times": {"this_property": ["Our DFT code, r²SCAN single point with density of states (8 atoms, 324 k-points, 1,700-point k-mesh for the density of states): 30 s on 16 vCPUs (AMD EPYC)."]}}